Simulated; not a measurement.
{"formula": "C18H20Cl6N2Si2", "space_group": "P-1", "property": "band gap under pressure", "method": {"name": "r²SCAN+rVV10, from cells of slightly less and more volume with the shape and atoms relaxed, at 0 K", "program": "dft", "known_error": "In our tests of r²SCAN on nine mostly stiff crystals without moments, the gap's dE/d ln V was on average 1.0 eV from the measured one and its dE/dP 7 meV per GPa, though a soft crystal's error per GPa can be many times that."}, "notes": ["Its molecules, chains or layers are only weakly bound to one another, so the modulus, and any slope per GPa, is rough.", "The remaining notes are on the crystal's structure and ground state.", "In a crystal of molecules, the gap in r²SCAN+rVV10 was typically 35 to 45% narrower than by G₀W₀ in our tests."], "values": {"gap_slope_with_pressure_meV_per_GPa": -162, "gap_slope_with_log_volume_eV": 1.53, "least_direct_gap_slope_with_log_volume_eV": 1.4, "hydrostatic_bulk_modulus_GPa": 9.4}, "structure": {"cell": {"a": 7.775, "b": 8.193, "c": 10.504, "alpha": 75.67, "beta": 79.47, "gamma": 62.57}, "sites": [["N", "2i", 0.1335, 0.3718, 0.1516], ["H", "2i", 0.0023, 0.3581, 0.6336], ["H", "2i", 0.0507, 0.923, 0.1906], ["H", "2i", 0.0719, 0.2999, 0.7958], ["H", "2i", 0.082, 0.1039, 0.0703], ["H", "2i", 0.1569, 0.9996, 0.6172], ["H", "2i", 0.2082, 0.4787, 0.9561], ["H", "2i", 0.249, 0.972, 0.1908], ["H", "2i", 0.2504, 0.2365, 0.6629], ["H", "2i", 0.3315, 0.4742, 0.5038], ["H", "2i", 0.3461, 0.7776, 0.4655], ["Si", "2i", 0.3584, 0.3021, 0.1994], ["C", "2i", 0.0126, 0.6588, 0.7532], ["C", "2i", 0.0264, 0.8274, 0.7372], ["C", "2i", 0.0883, 0.465, 0.0217], ["C", "2i", 0.0946, 0.0356, 0.1739], ["C", "2i", 0.1115, 0.3457, 0.6928], ["C", "2i", 0.1251, 0.5273, 0.6726], ["C", "2i", 0.1489, 0.8673, 0.6331], ["C", "2i", 0.246, 0.5726, 0.5692], ["C", "2i", 0.2551, 0.7425, 0.5481], ["Cl", "2i", 0.365, 0.1637, 0.3887], ["Cl", "2i", 0.42, 0.5222, 0.1864], ["Cl", "2i", 0.4271, 0.8737, 0.9125]], "relaxed_in": "r²SCAN+rVV10", "starting_structure": "a measured one from the Crystallography Open Database"}, "ground_state": {"method": "r²SCAN+rVV10", "program": "dft", "energy_above_hull_meV_per_atom": 148, "band_gap_eV": 3.27, "magnetic_order": "none"}, "notes_on_the_results": {"notes": ["With 2% less and more volume (steps of 0.02 in ln V), and the shape and atoms relaxed, the pressure changes by +0.21 and −0.17 GPa, which is a bulk modulus of 9.4 GPa. Each 1% of volume changes a by 0.53%, b by 0.40% and c by 0.21%, and the angles too.", "The r²SCAN+rVV10 gap changes by −32 meV when squeezed and by +29 meV when stretched, so dE/d ln V is 1.53 eV and dE/dP is −162.4 meV per GPa.", "The least direct gap changes by −29 meV when squeezed and by +27 meV when stretched, so its dE/d ln V is 1.40 eV and its dE/dP is −149.6 meV per GPa.", "The remaining notes are on the crystal's structure and ground state.", "Its volume ends 8% smaller than in the measured structure from which it began. The calculation leaves out thermal and zero-point expansion."]}, "run_times": {"this_property": ["r²SCAN+rVV10 relaxation in a fixed cell, 11 runs (48 atoms, 80 k-points): from 23 s (2 steps) to 3.7 min (9 steps) on 16 vCPUs, summing to 14 min.", "r²SCAN+rVV10 single point with band energies, 3 runs (48 atoms, 18 k-points, bands at 53 k-points): 16 to 43 s each on 16 vCPUs, summing to 83 s.", "Together these used 4.1 vCPU-hours."]}}